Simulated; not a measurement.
{"formula": "CoSbS3", "space_group": "Pnma", "property": "point defect", "of": {"defect": "Sb on Co's site"}, "method": {"name": "HSE06 supercell at one k-point, with the atoms held where r²SCAN left them after a search in PBEsol, and corrected for its size", "program": "VASP 6.6.1, with our DFT code for the band gap and the permittivities, and pydefect 0.10.1 for the correction"}, "notes": ["Charges from +2 to −2 were calculated, in a supercell of 80 atoms whose images lie 11.1 Å apart. There, at one mean-value k-point, away from Γ, VASP relaxed 18 defect structures with PBEsol, and then, with r²SCAN, the best at each charge that the defect held. A relaxation stops, often at its first step in the second functional, once it is predicted to gain under 4 meV more in the first or 8 meV in the second, and that gain is counted. One that runs out of steps may have up to 50 meV left. The size correction (after Kumagai and Oba) uses a static permittivity of 19 to 62 by axis.", "Only the nearest neighbours are listed, so longer bonds may be left out.", "HSE06 may make the gap of a non-magnetic compound of Co far too wide, as it does pyrite's by over 1 eV, so levels may lie nearer one edge or both than is given."], "caution": "Some of these results are doubtful; see the notes after them.", "structure": {"cell": {"a": 8.502, "b": 3.537, "c": 12.551}, "sites": [["Co", "4c", 0.1565, 0.25, 0.0463], ["Sb", "4c", 0.0191, 0.25, 0.6653], ["S", "4c", 0.1831, 0.25, 0.4925], ["S", "4c", 0.2813, 0.25, 0.2067], ["S", "4c", 0.4991, 0.25, 0.5969]], "relaxed_in": "r²SCAN", "starting_structure": "a calculated one from the Alexandria database"}, "values": {"host_band_gap_eV": 1.05, "stable_charges": [2, 1, 0], "transition_levels": [{"charges": "+2/+1", "above_valence_band_eV": 0.48, "below_conduction_band_eV": 0.57}, {"charges": "+1/0", "above_valence_band_eV": null, "below_conduction_band_eV": null}]}, "ground_state": {"method": "r²SCAN", "program": "our DFT code", "energy_above_hull_meV_per_atom": 36, "magnetic_order": "none"}, "notes_on_the_results": {"notes": ["VASP then ran HSE06 on five of the defect's structures and on the perfect cell, with the atoms held. Those are the states that were stable in r²SCAN or might become so, and the hybrid hasn't tested any other charge. The valence-band top is the perfect cell's highest level, moved by r²SCAN's step from its k-point to the true top, and the gap of 1.1 eV is HSE06's by our DFT code. These values leave out spin–orbit coupling, which hardly changes the ground state's gap.", "A carrier is widely spread in the hybrid. In so small a cell its exchange with itself and the size correction then make its level too deep, so that isn't settled.", "A charge of −1 isn't counted, since its last carriers are probably the band's own, which only so small a cell holds near the defect.", "As the Fermi level rises through the gap, the defect's charge seems to go from +2 to +1, then 0, then −1. (+2/+1) lies 0.48 eV above the valence-band top and 0.57 eV below the conduction-band bottom. (+1/0) isn't settled, and came out 0.72 eV above the valence-band top and 0.34 eV below the conduction-band bottom. (0/−1) isn't settled, and came out 0.93 eV above the valence-band top and 0.12 eV below the conduction-band bottom.", "Counting from the valence-band top, the study from r²SCAN's energies, in the same gap, has (+2/+1) at 0.59 eV; (+1/0) not settled.", "At a charge of +2, it has 6 S at 2.48 to 2.58 Å, where Co had 6 S at 2.24 to 2.33 Å. At a charge of +1, with one unpaired electron, it has 6 S at 2.49 to 2.65 Å, where Co had 6 S at 2.24 to 2.33 Å. At a charge of 0, it has 6 S at 2.56 to 2.69 Å, where Co had 6 S at 2.24 to 2.33 Å. At a charge of −1, with one unpaired electron and 38% of the atoms' spin on one Co, it has 6 S at 2.50 to 2.70 Å, where Co had 6 S at 2.24 to 2.33 Å.", "At a charge of −1, HSE06 leaves a force of 0.9 eV/Å, net of any in the perfect cell, on an atom, so that state might gain up to some tenths of an eV by relaxing. At a charge of −1 a carrier has a wide orbital, which in so small a cell gains up to 0.09 eV too much by exchange with itself, so it may be bound that much less.", "The remaining notes are on the crystal's structure and ground state.", "In r²SCAN, a gap as narrow as this crystal's is often half the real one, or less."], "on_the_method": {"known_error": "This sort of defect wasn't checked systematically, but donors' levels deeper than 0.1 eV were 0.3 eV from measured ones on average, and anion vacancies' 0.5 eV."}}, "run_times": {"this_property": ["Our DFT code, r²SCAN single point (20 atoms, 32 k-points): 16 s on 4 vCPUs (Intel Xeon).", "Our DFT code, r²SCAN single point (20 atoms, 165 k-points): 17 s on 16 vCPUs (Intel Xeon).", "Our DFT code, HSE06 single point with band energies (20 atoms, 48 k-points, bands at 5 k-points): 94 s on 32 vCPUs (AMD EPYC).", "Our DFT code, r²SCAN single point with band energies (20 atoms, 64 k-points, bands at 4 k-points): 33 s on 4 vCPUs (Intel Xeon).", "Our DFT code, r²SCAN DFPT Γ-point phonons, permittivity and Born charges with their ground state (20 atoms, 60 k-points, further k-points of its own for the field's response): 5.7 min on 16 vCPUs (Intel Xeon).", "Our DFT code, r²SCAN DFPT Γ-point phonons with their ground state (20 atoms, 240 k-points): 4.7 min on 16 vCPUs (Intel Xeon).", "pydefect, finite-size charge corrections, 18 runs: 2 to 4 s each on 4 vCPUs, summing to 53 s.", "Its runs, timed or not, include those on the perfect crystal, and the semilocal search for the defect's structures."]}}